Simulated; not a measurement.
{"formula": "IrPt2Cu", "space_group": "Cmmm", "property": "band gap", "method": {"name": "HSE06, without phonons or spin–orbit coupling", "program": "dft", "known_error": "In our tests HSE06 closed several narrow gaps, of up to 0.3 eV, and an optical one of 0.75 eV. A zero can also be false where the real crystal has a lower symmetry."}, "structure": {"cell": {"a": 5.413, "b": 7.715, "c": 2.713}, "sites": [["Ir", "2a", 0, 0, 0], ["Pt", "4f", 0.25, 0.25, 0.5], ["Cu", "2b", 0.5, 0, 0]], "relaxed_in": "r²SCAN", "starting_structure": "a calculated one from the Alexandria database"}, "values": {"band_gap_eV": 0.0, "band_gap_with_spin_orbit_eV": null}, "ground_state": {"method": "r²SCAN", "program": "dft", "energy_above_hull_meV_per_atom": 40, "band_gap_eV": 0.0, "band_gap_with_spin_orbit_eV": 0.0, "magnetic_order": "none"}, "notes_on_the_results": {"notes": ["HSE06 with spin–orbit coupling wasn't run, since so plain a metal would have no gap with it either."]}, "run_times": {"this_property": ["HSE06 single point with band energies (4 atoms, 250 k-points, bands at 15 k-points): 12 s on 16 vCPUs (AMD EPYC)."]}}